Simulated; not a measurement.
{"formula": "ZnMoO4", "space_group": "P-1", "property": "relaxed structure and ground state", "method": {"name": "r²SCAN+D3", "program": "dft", "in_general": "The crystal is relaxed with density functional theory in a plane-wave PAW code, using r²SCAN+D3, with spin. That is r²SCAN, a meta-GGA functional, with the D3(BJ) correction for dispersion forces. DFT starts from a learned potential's guess (PET-MAD or PET-OMat) where that lies near the starting structure, and from the starting structure too where the guess goes far. A few collinear magnetic orders are tried wherever a moment survives, and the relaxation keeps the starting symmetry unless such an order lowers it. All this is at 0 K, for perfectly ordered crystals, without zero-point energy, spin–orbit coupling or a Hubbard U. D3 adds an attraction between pairs of atoms, whose strength goes by their elements and their numbers of neighbours. It is used with Becke–Johnson damping and without its three-body term. D4 has one, but its pair terms differ too, since they depend on charges and have other fitted numbers. In the binding between layers, chains or molecules, that difference outweighed the triples in about half of 38 crystals that we compared. For some elements the pairs' strength can change abruptly with the number of neighbours, which put steps of up to 75 meV per atom in the energies of their measured crystals as we scaled the cells. Such steps turned up with Cr, Mn, Fe, Co, Ni, Ge, Mo, Tc, Ru, Pd, In, Sn, W, Re, Tl and Pb, though seldom with some of them."}, "notes": ["The dispersion term of r²SCAN+D3 can change abruptly with an atom's number of neighbours. As we scaled measured crystals' cells, this put steps of up to 13 meV per atom in the energies of some with Mo. We didn't check this crystal or its elements' references for such a step. One could make its cell and energy wrong."], "caution": "Some of these results are doubtful; see the notes after them.", "structure": {"cell": {"a": 6.927, "b": 8.315, "c": 9.623, "alpha": 96.5, "beta": 107.08, "gamma": 101.57}, "sites": [["Zn", "2i", 0.0315, 0.113, 0.2869], ["Zn", "2i", 0.2546, 0.6958, 0.9103], ["Zn", "2i", 0.4656, 0.3072, 0.5118], ["Mo", "2i", 0.0235, 0.2977, 0.6261], ["Mo", "2i", 0.299, 0.3967, 0.1589], ["Mo", "2i", 0.494, 0.0098, 0.243], ["O", "2i", 0.024, 0.1246, 0.7171], ["O", "2i", 0.0478, 0.2666, 0.1415], ["O", "2i", 0.1415, 0.273, 0.4828], ["O", "2i", 0.1547, 0.4823, 0.7541], ["O", "2i", 0.2347, 0.6988, 0.46], ["O", "2i", 0.2512, 0.5643, 0.0741], ["O", "2i", 0.2644, 0.8658, 0.761], ["O", "2i", 0.3386, 0.9072, 0.0676], ["O", "2i", 0.3497, 0.1355, 0.3186], ["O", "2i", 0.4384, 0.29, 0.072], ["O", "2i", 0.448, 0.475, 0.35], ["O", "2i", 0.4497, 0.1384, 0.648]], "relaxed_in": "r²SCAN+D3", "starting_structure": "a measured one from the Crystallography Open Database", "before_relaxation": {"space_group": "P-1", "cell": {"a": 6.965, "b": 8.373, "c": 9.625, "alpha": 96.3, "beta": 106.72, "gamma": 103.28}, "sites": [["Zn", "2i", 0.0323, 0.113, 0.2862], ["Zn", "2i", 0.2508, 0.6946, 0.9094], ["Zn", "2i", 0.4647, 0.3057, 0.5114], ["Mo", "2i", 0.0208, 0.2957, 0.6251], ["Mo", "2i", 0.3001, 0.3964, 0.1591], ["Mo", "2i", 0.4952, 0.0115, 0.2441], ["O", "2i", 0.0212, 0.1272, 0.7172], ["O", "2i", 0.0493, 0.2668, 0.1416], ["O", "2i", 0.1441, 0.2685, 0.4857], ["O", "2i", 0.1484, 0.4838, 0.7513], ["O", "2i", 0.2336, 0.6991, 0.4607], ["O", "2i", 0.2532, 0.5624, 0.0738], ["O", "2i", 0.2637, 0.867, 0.7635], ["O", "2i", 0.3414, 0.906, 0.0712], ["O", "2i", 0.3506, 0.1395, 0.317], ["O", "2i", 0.4404, 0.29, 0.0732], ["O", "2i", 0.442, 0.479, 0.3491], ["O", "2i", 0.4504, 0.13, 0.6447]]}}, "values": {"volume_Å3_per_atom": 14.17, "density_g_per_cm3": 4.4, "formation_energy_eV_per_atom": -1.977, "band_gap_eV": 3.9, "least_direct_gap_eV": 3.97, "magnetic_order": "none"}, "measured": ["Measured at an unlisted temperature: a = 6.965 Å, b = 8.373 Å, c = 9.625 Å, α = 96.30°, β = 106.72° and γ = 103.28° (Abrahams, Journal of Chemical Physics 46, 2052, 1967; COD 1528282). The relaxed volume is 0.7% smaller. In the measured cell, the relaxed fractional coordinates put every atom within 0.08 Å of its measured place."], "notes_on_the_results": {"notes": ["Relaxed ZnMoO₄: space group P-1, 36 atoms in the primitive cell, 14.17 Å³ per atom, 4.40 g/cm³", "Neighbours: Zn1 has 5 O at 1.93 to 2.10 Å [distorted ZnO₅ trigonal bipyramid]. Zn2 and Zn3 have 6 O at 1.99 to 2.20 Å [ZnO₆ octahedron, uneven bonds, angles 79 to 103°]. Mo1, Mo2 and Mo3 have 4 O at 1.72 to 1.81 Å [MoO₄ tetrahedron]. O1, O4, O5, O6, O8, O10 and O12 have 1 Mo at 1.72 to 1.77 Å and 1 Zn at 1.93 to 2.06 Å (Mo–O–Zn 138 to 169°). O2, O3, O7, O9 and O11 have 1 Mo at 1.79 to 1.81 Å and 2 Zn at 1.99 to 2.20 Å. The shortest Zn–Zn distance is 3.13 Å, Zn–Mo 3.28 Å and Mo–Mo 3.81 Å.", "Formation energy: −1.977 eV per atom, from hcp Zn (space group P6_3/mmc), bcc Mo (space group Im-3m) and O₂ molecules.", "D3's coefficients for Mo aren't steady in this crystal. As its lengths go from 85% to 102%, their change moves D3's energy by 20 meV per atom, by the program s-dftd3. In our tests of HSE06+D3, crystals in which it moved by over 8 meV per atom typically came out 2% larger in volume than in r²SCAN+rVV10, and others 3% smaller. So this cell and its energy may be false.", "Magnetism: no moments survive from a start with parallel spins.", "Band gap (r²SCAN+D3): 3.90 eV, indirect, from a point near k = (−0.33, 0.47, 0.25) to the zone-boundary point k = (0, 0, 0.5). The least direct gap is 3.97 eV, at a point near k = (−0.11, 0.4, 0.11). Here k is in the reciprocal axes of the conventional cell."], "on_the_method": {"caveats": ["D3's coefficients for Mo aren't steady in this crystal. As its lengths go from 85% to 102%, their change moves D3's energy by 20 meV per atom, by the program s-dftd3. In our tests of HSE06+D3, crystals in which it moved by over 8 meV per atom typically came out 2% larger in volume than in r²SCAN+rVV10, and others 3% smaller. So this cell and its energy may be false.", "D3's coefficients change steeply with this crystal's size, which may have given it a false cell, energy, modulus or magnetic order."]}}, "run_times": {"this_calculation": ["The learned potential PET-MAD, first guess at the structure, which DFT may not use (36 atoms): 12 s on 4 vCPUs (AMD EPYC).", "r²SCAN+D3 single point, 2 runs (36 atoms): 31 s (24 k-points, spin-polarised) and 52 s (96 k-points) on 16 vCPUs (Intel Xeon).", "r²SCAN+D3 relaxation (36 atoms, 24 k-points, 6 steps): 14 s on 16 vCPUs (AMD EPYC).", "r²SCAN+D3 single point with band energies, 2 runs (36 atoms, 24 k-points): 18 s (bands at 37 k-points) and 29 s (bands at 93 k-points) on 16 vCPUs (Intel Xeon).", "s-dftd3, D3 dispersion energies at several volumes (36 atoms): 1 s on 4 vCPUs (Intel Xeon).", "Together these used 39 vCPU-minutes."]}}